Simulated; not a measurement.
{"formula": "C13H22O5", "space_group": "P-1", "property": "band gap", "method": {"name": "HSE06, without phonons or spin–orbit coupling, but for the values that name the coupling", "program": "dft", "known_error": "In our tests on crystals of molecules or rare-gas atoms, HSE06's gap was 2 to 4.6 eV narrower than our G₀W₀'s and 3.8 narrower than one measured band gap, though 0.3 above one edge of absorption."}, "notes": ["HSE06's band edges were sought on its k-mesh, at points where the ground state's bands lie at or near their edges, and where its own levels pointed to a narrower gap. So a place that symmetry doesn't fix is usually taken from those bands, and is only rough.", "Coordinates of k are in the reciprocal axes of the conventional cell."], "values": {"band_gap_eV": 6.42, "gap_type": "indirect", "valence_top_at": "zone-boundary point k = (0, 0, 0.5)", "conduction_bottom_at": "zone-boundary point k = (0.5, 0, −0.5)", "least_direct_gap_eV": 6.47, "least_direct_gap_at": "near k = (0.14, 0.16, −0.39)", "band_gap_with_spin_orbit_eV": 6.42}, "structure": {"cell": {"a": 9.103, "b": 9.433, "c": 9.41, "alpha": 95.12, "beta": 116.69, "gamma": 114.44}, "sites": [["C", "2i", 0.0099, 0.1717, 0.0776], ["C", "2i", 0.0177, 0.336, 0.0864], ["C", "2i", 0.1641, 0.9264, 0.4641], ["C", "2i", 0.206, 0.4731, 0.2421], ["C", "2i", 0.2232, 0.2599, 0.3756], ["C", "2i", 0.2353, 0.4261, 0.3998], ["C", "2i", 0.2356, 0.8118, 0.5304], ["C", "2i", 0.3199, 0.1086, 0.5586], ["C", "2i", 0.2885, 0.4805, 0.8226], ["C", "2i", 0.3297, 0.8593, 0.7226], ["C", "2i", 0.3914, 0.7402, 0.7853], ["C", "2i", 0.4182, 0.1507, 0.749], ["C", "2i", 0.4956, 0.0375, 0.8064], ["H", "2i", -0.0025, 0.6406, 0.0297], ["H", "2i", 0.0469, 0.9063, 0.4825], ["H", "2i", 0.0512, 0.9557, 0.2458], ["H", "2i", 0.1021, 0.6704, 0.9076], ["H", "2i", 0.1211, 0.1741, 0.0585], ["H", "2i", 0.1288, 0.9317, 0.0231], ["H", "2i", 0.1242, 0.4158, 0.4231], ["H", "2i", 0.1156, 0.6842, 0.4659], ["H", "2i", 0.2101, 0.5912, 0.256], ["H", "2i", 0.1551, 0.3772, 0.7948], ["H", "2i", 0.2218, 0.8489, 0.7508], ["H", "2i", 0.3242, 0.4892, 0.2271], ["H", "2i", 0.3153, 0.1381, 0.7847], ["H", "2i", 0.332, 0.2621, 0.3515], ["H", "2i", 0.34, 0.8201, 0.4983], ["H", "2i", 0.374, 0.5182, 0.5124], ["H", "2i", 0.3461, 0.4392, 0.7595], ["H", "2i", 0.4247, 0.1353, 0.5214], ["H", "2i", 0.3923, 0.5364, 0.9583], ["H", "2i", 0.4011, 0.9504, 0.2286], ["H", "2i", 0.4277, 0.9279, 0.0561], ["H", "2i", 0.5331, 0.28, 0.8097], ["O", "2i", 0.039, 0.1365, 0.2314], ["O", "2i", 0.0967, 0.8819, 0.2891], ["O", "2i", 0.2436, 0.2159, 0.5173], ["O", "2i", 0.243, 0.6, 0.7593], ["O", "2i", 0.4471, 0.235, 0.1484]], "relaxed_in": "r²SCAN+rVV10", "starting_structure": "a measured one from the Crystallography Open Database"}, "ground_state": {"method": "r²SCAN+rVV10", "program": "dft", "energy_above_hull_meV_per_atom": 144, "band_gap_eV": 5.11, "magnetic_order": "none"}, "notes_on_the_results": {"notes": ["Spin–orbit coupling doesn't change the gap in r²SCAN on this structure, and so is taken not to change HSE06's.", "The remaining notes are on the crystal's structure and ground state.", "Its volume ends 10% smaller than in the measured structure from which it began. The calculation leaves out thermal and zero-point expansion."]}, "run_times": {"this_property": ["HSE06 single point with band energies (80 atoms, 12 k-points, bands at 7 k-points): 57 s on 32 vCPUs (Intel Xeon).", "r²SCAN single point, 2 runs (80 atoms): 20 s (3×3×3 k-mesh) and 32 s (4×4×4 k-mesh) on 16 vCPUs (Intel Xeon).", "r²SCAN single point with band energies, 2 runs (80 atoms, 3×3×3 k-mesh): 29 s (bands at 67 k-points) and 35 s (bands at 96 k-points) on 16 vCPUs (Intel Xeon).", "r²SCAN+SOC single point with band energies (80 atoms, 3×3×3 k-mesh, with a search for the band edges over many further k-points): 52 s on 16 vCPUs (Intel Xeon).", "Together these used 75 vCPU-minutes.", "Of these, the runs added for a study of the band edges with spin–orbit coupling (methods run: r²SCAN, r²SCAN+SOC) used 45 vCPU-minutes.", "A calculation may also rest on runs that weren't added for it."]}}